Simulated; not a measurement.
{"series": "CCCCO* → CCC* + CO*, on the clean faces of conductors", "what_changes": "the face", "about": "These values are gathered from the members' own records, and the series may have further members that aren't given here. A pair of members is compared in the methods that have both. The methods disagree on it if two put it in opposite orders, each by more than any stated margin, and it's otherwise too close to tell if one is within that margin. Signs are counted likewise. A percentage is null where the mean size is within the margin. Agreement between methods doesn't show that they're right.", "quantities": [{"quantity": "the reaction's energy, in eV", "methods_and_checks": ["Plane-wave PAW DFT. rev-vdW-DF2 made the structures and vibrations, from starts that learned potentials proposed, and r²SCAN+rVV10, optB88-vdW and RPBE are single points on those structures. optB88-vdW is close kin to rev-vdW-DF2, so their agreement shows little, and RPBE has no dispersion, so it binds large fragments too weakly. A star marks what is adsorbed. Each fragment is alone in its cell on a clean face, where a film that grows is crowded and rough. Energies are electronic, with no zero-point energy unless they say so. Against 9 binding energies of H, O and small molecules on Ru, Rh and Ir, derived from measurements, the mean absolute error was 0.33 eV (29% of the mean size) in rev-vdW-DF2, 0.49 (43%) in r²SCAN+rVV10, 0.33 (29%) in optB88-vdW and 0.29 (25%) in RPBE. In rev-vdW-DF2, all of them were too strong. RPBE's error is mostly that of NH₃ and two alkanes, which it binds too weakly or not at all. In rev-vdW-DF2, 7 differences between them of over 0.2 eV (0.61 on average) were 25% off, and 100% had the right sign. So rev-vdW-DF2 missed our pass mark (0.2 eV and 25%, with differences under 50% off and 85% right in sign). Trends between faces are barely tested. No measured case had a halogen, a precursor or a large ligand, or was on Mo or a compound. No measured case had B, Si, P, a bare cluster or a C–C scission, and the error in an energy of formation grows with each atom."], "members": [{"member": "Mo(110)", "rev-vdW-DF2": -0.42, "r²SCAN+rVV10": -0.5, "optB88-vdW": -0.47, "RPBE": -0.5}, {"member": "Ru(10-11)", "rev-vdW-DF2": -0.85, "r²SCAN+rVV10": -0.98, "optB88-vdW": -0.76, "RPBE": -0.73}], "agreement": {"margin": 0.05, "all methods but RPBE": {"on_each_member's_sign": {"agree": 2, "disagree": 0}, "on_each_pair's_order": {"agree": 1, "disagree": 0}}, "all methods": {"on_each_member's_sign": {"agree": 2, "disagree": 0}, "on_each_pair's_order": {"agree": 1, "disagree": 0}}, "r²SCAN+rVV10 against rev-vdW-DF2": {"on_each_member's_sign": {"agree": 2, "disagree": 0}, "on_each_pair's_order": {"agree": 1, "disagree": 0}, "mean_difference": -0.105, "mean_absolute_difference_as_percent_of_the_mean_size": 16.5, "mean_absolute_difference_in_changes_between_members_as_percent_of_their_mean_size": 11.6}, "optB88-vdW against rev-vdW-DF2": {"on_each_member's_sign": {"agree": 2, "disagree": 0}, "on_each_pair's_order": {"agree": 1, "disagree": 0}, "mean_difference": 0.02, "mean_absolute_difference_as_percent_of_the_mean_size": 11.0, "mean_absolute_difference_in_changes_between_members_as_percent_of_their_mean_size": 32.6}, "RPBE against rev-vdW-DF2": {"on_each_member's_sign": {"agree": 2, "disagree": 0}, "on_each_pair's_order": {"agree": 1, "disagree": 0}, "mean_difference": 0.02, "mean_absolute_difference_as_percent_of_the_mean_size": 15.7, "mean_absolute_difference_in_changes_between_members_as_percent_of_their_mean_size": 46.5}}}, {"quantity": "the barrier, as the rise from the reactants to the highest of them, the top and the products, in eV", "methods_and_checks": ["Plane-wave PAW DFT. rev-vdW-DF2 made the structures and vibrations, from starts that learned potentials proposed, and r²SCAN+rVV10, optB88-vdW and RPBE are single points on those structures. optB88-vdW is close kin to rev-vdW-DF2, so their agreement shows little, and RPBE has no dispersion, so it binds large fragments too weakly. A star marks what is adsorbed. Each fragment is alone in its cell on a clean face, where a film that grows is crowded and rough. Energies are electronic, with no zero-point energy unless they say so. Against 15 barriers of small molecules on Ru, Rh, Ir and NiAl, derived from measurements (three are those of functionals that match molecular beams, one of them RPBE), the mean absolute error was 0.41 eV (46% of the mean size) in rev-vdW-DF2, 0.50 (55%) in r²SCAN+rVV10, 0.35 (39%) in optB88-vdW and 0.16 (18%) in RPBE. On average rev-vdW-DF2 put the 7 from the gas 0.56 eV (77%) too low, the 5 splittings on the surface 0.29 eV (31%) too low and the 3 recombinations 0.28 eV (22%) too high. In rev-vdW-DF2, 29 differences between them of over 0.2 eV (0.87 on average) were 58% off, and 86% had the right sign. So rev-vdW-DF2 missed our pass mark (0.2 eV and 25%, with differences under 50% off and 85% right in sign). RPBE met it. Trends between faces are barely tested. No measured case had a halogen, a precursor or a large ligand, or was on Mo or a silicide. No measured case had B, Si, P, a bare cluster or a C–C scission, and the error in an energy of formation grows with each atom."], "members": [{"member": "Mo(110)", "rev-vdW-DF2": 0.63, "r²SCAN+rVV10": 0.69, "optB88-vdW": 0.61, "RPBE": 0.5}, {"member": "Ru(10-11)", "rev-vdW-DF2": 0.41, "r²SCAN+rVV10": 0.38, "optB88-vdW": 0.38, "RPBE": 0.39}], "agreement": {"margin": 0.05, "all methods but RPBE": {"on_each_member's_sign": {"agree": 2, "disagree": 0}, "on_each_pair's_order": {"agree": 1, "disagree": 0}}, "all methods": {"on_each_member's_sign": {"agree": 2, "disagree": 0}, "on_each_pair's_order": {"agree": 1, "disagree": 0}}, "r²SCAN+rVV10 against rev-vdW-DF2": {"on_each_member's_sign": {"agree": 2, "disagree": 0}, "on_each_pair's_order": {"agree": 1, "disagree": 0}, "mean_difference": 0.015, "mean_absolute_difference_as_percent_of_the_mean_size": 8.7, "mean_absolute_difference_in_changes_between_members_as_percent_of_their_mean_size": 40.9}, "optB88-vdW against rev-vdW-DF2": {"on_each_member's_sign": {"agree": 2, "disagree": 0}, "on_each_pair's_order": {"agree": 1, "disagree": 0}, "mean_difference": -0.025, "mean_absolute_difference_as_percent_of_the_mean_size": 4.8, "mean_absolute_difference_in_changes_between_members_as_percent_of_their_mean_size": 4.5}, "RPBE against rev-vdW-DF2": {"on_each_member's_sign": {"agree": 2, "disagree": 0}, "on_each_pair's_order": {"agree": 1, "disagree": 0}, "mean_difference": -0.075, "mean_absolute_difference_as_percent_of_the_mean_size": 14.4, "mean_absolute_difference_in_changes_between_members_as_percent_of_their_mean_size": 50.0}}}]}